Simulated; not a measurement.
{"material": "amorphous SiO₂/largely crystalline HfO₂ with an oxide layer of 75% Ta and 25% Dy", "family": "dipole layers between amorphous silica and largely crystalline hafnia", "design": {"dopant": "Dy", "codopant": "Ta", "share": 75}, "added_cations_1e14_per_cm2": {"Dy": 1.81, "Ta": 5.44}, "method": "Learned potentials made this structure. NEP89 quenched the two films, and PET-MAD relaxed them, and then, with every mass set to 25 u, melted the middle of the stack at 5000 K, held it at 3200 K for 4.5 ps, cooled it to 1400 K in 9 ps and then to 100 K, and relaxed it. r²SCAN in our DFT code at 500 eV (PAW, Γ point, dipole correction) then relaxed it for up to 12 steps, towards 0.12 eV/Å. Atoms tagged 0 stayed where the potentials put them, and those tagged 2 moved as one body. The undoped stacks' and crystalline oxides' values were calculated beforehand in our DFT code, with the same PAW files. A threshold shift is the vacuum step of a blank, which is the same stack with a layer of HfO₂, less this stack's. The learned potential is poor for open 4f shells, so it melted Y in place of Dy, and only the DFT relaxation tells the two apart. There Dy is trivalent, with its 4f electrons held in the core, so their levels are left out of the gap.", "check_against_measurements": "This method missed its check: for six elements, differences between mean shifts were 0.32 V off, where 0.25 was allowed and predicting no change gives 0.44. That supports a large change's direction, and not its size. The other quantities are unchecked. Measured with Dy alone, in other stacks: about −0.25 V from a 1 nm cap, of which an unknown share reached the interface (Van Elshocht et al., Journal of Vacuum Science and Technology B 27, 209, 2009).", "limits": "There is no silicon channel, gate metal or fixed charge, and the layer was put at the interface by hand. The potentials have no explicit long-range electrostatics. PET-MAD's energies favour large dipoles more than r²SCAN's do, so it probably exaggerates differences between layers. The slab's free faces can set its gap. The melt's height is fixed by an assumed volume for each oxide, which the added thickness mostly repeats.", "note": "This is one small glass. Its step scatters from glass to glass by 0.6 to 1.2 V, depending on the layer, so only the mean of many is a prediction. A state's shares are as our DFT code divides it among the atoms, and another division would give other shares.", "caution": "Some of these results are doubtful; see the notes after them.", "zero_of_the_shifts": "The blank only adds HfO₂ to HfO₂, which should shift nothing, yet its vacuum step lies 0.26 ± 0.05 V from that of the stack with no layer, for an unknown cause. So the zero of these shifts is unsure by about that much, and those from the blank were mostly more negative than the measured ones. This layer's mean shift is negative from the blank and positive from the stack with no layer, so the calculation doesn't show which way it moves a threshold.", "threshold_shift_of_all_cells_V": {"mean": -0.129, "standard_error": 0.079, "cells": 127, "mean_from_the_stack_with_no_layer": 0.136}, "r2SCAN": {"vacuum_step_hafnia_less_silica_eV": -0.998, "slab_gap_eV": 4.006, "highest_filled_state_shares": {"O": 0.96, "Si": 0.0, "Hf": 0.04, "Ta": 0.0, "Dy": 0.0}, "lowest_empty_state_shares": {"O": 0.35, "Si": 0.0, "Hf": 0.06, "Ta": 0.58, "Dy": 0.01}, "threshold_shift_V": -0.552, "largest_force_left_eV_per_angstrom": 0.046, "dopants": {"Dy": {"effective_coordination_number": 5.53, "oxygen_bond_angstrom": 2.24, "share_of_its_oxygens_on_Si": 0.42, "share_of_its_oxygens_on_Hf": 0.25}, "Ta": {"effective_coordination_number": 5.09, "oxygen_bond_angstrom": 1.951, "share_of_its_oxygens_on_Si": 0.37, "share_of_its_oxygens_on_Hf": 0.41}}, "Si_O_Si_bridges": 42, "oxygens_on_one_Si": 12, "O_O_bonds": 0}, "structure_from_the_learned_potentials": {"cell_angstrom": [10.5, 10.5, 30.0], "elements": "O O Si O O O O O O O Si O O O Si Si O O Si Si O O Si Si O O Si O Si Si O Si Si Si Si Si O Si Si O Si O Si O O O O O Si O O O O O O Si O O O O O O O Si O O Si O O O O O Hf O O Hf O O O O O Hf Hf Hf O Hf O O O O Hf O O O Hf O O Hf Hf O O O O O O O Hf O O O Hf Hf Hf O O O O O O O O Hf O O O Hf Hf Hf O Hf O Hf O O Hf O O O O Hf Hf Hf O O O O O O Ta O O O O O O O Ta Ta O Dy O Ta O Dy O O O Ta O Ta", "tags": "01011101001011010000100101111100011100000000010100001111011111011111100021121221221111222221221111221121121221112112212122112112122221121122122111111111111111111111111111", "positions_angstrom": [[8.918, 8.432, 8.521], [3.147, 0.417, 12.28], [9.775, 1.052, 7.288], [7.739, 9.822, 10.345], [9.962, 8.255, 11.01], [5.569, 0.595, 11.17], [4.837, 8.443, 8.119], [0.76, 7.495, 13.3], [6.283, 1.078, 8.735], [0.777, 1.049, 6.7], [7.746, 6.023, 11.733], [5.702, 6.305, 5.691], [0.669, 0.618, 11.422], [4.97, 6.785, 10.148], [7.134, 6.383, 6.563], [1.614, 0.656, 12.767], [3.78, 4.45, 5.436], [2.109, 9.531, 5.575], [1.842, 8.138, 6.417], [5.511, 2.351, 8.089], [10.259, 8.534, 15.476], [2.535, 3.349, 7.39], [4.111, 5.93, 6.087], [8.662, 3.343, 10.525], [6.579, 3.515, 7.867], [1.051, 10.012, 13.727], [0.398, 1.555, 10.132], [6.657, 6.367, 15.261], [1.09, 8.581, 14.477], [8.599, 8.439, 10.088], [4.159, 5.885, 7.71], [8.142, 3.76, 7.589], [2.794, 3.078, 8.959], [2.749, 3.241, 13.632], [2.034, 5.101, 11.197], [10.366, 7.054, 12.055], [8.94, 2.442, 6.988], [2.239, 0.499, 6.273], [9.228, 8.556, 6.931], [8.087, 7.658, 6.161], [5.133, 6.892, 8.554], [8.111, 5.044, 6.564], [3.501, 2.99, 6.125], [4.367, 2.756, 9.158], [4.866, 2.257, 6.615], [10.193, 2.878, 10.76], [2.849, 6.98, 5.768], [2.931, 6.374, 11.66], [3.508, 9.333, 8.449], [3.264, 0.193, 7.555], [6.653, 6.576, 8.105], [2.259, 8.384, 7.986], [7.787, 7.084, 10.505], [0.525, 5.748, 11.323], [2.512, 3.943, 12.206], [4.241, 10.204, 11.364], [0.204, 7.961, 6.473], [2.338, 4.46, 9.741], [7.739, 2.012, 10.667], [8.153, 4.481, 11.532], [6.288, 6.055, 12.372], [4.235, 2.604, 13.91], [8.663, 4.085, 9.1], [6.877, 0.714, 10.22], [3.516, 9.774, 9.983], [8.914, 6.605, 12.767], [5.198, 6.924, 15.5], [1.848, 1.898, 9.506], [1.628, 2.055, 13.597], [9.102, 10.183, 6.678], [2.8, 1.732, 5.343], [9.939, 0.973, 8.907], [10.254, 7.978, 24.231], [4.913, 5.155, 20.945], [1.56, 2.563, 20.912], [6.753, 2.73, 24.233], [3.251, 2.195, 19.066], [1.506, 4.023, 24.605], [3.254, 1.255, 22.844], [4.97, 7.807, 20.731], [10.252, 9.23, 22.647], [3.254, 2.729, 24.231], [4.997, 1.093, 19.314], [10.106, 9.089, 20.544], [10.037, 0.027, 19.079], [8.336, 6.259, 19.184], [8.504, 1.584, 24.657], [3.254, 6.506, 22.845], [6.755, 6.505, 22.845], [8.502, 9.273, 24.605], [8.504, 5.393, 23.132], [8.405, 10.247, 21.048], [10.254, 6.507, 22.841], [1.502, 1.582, 24.655], [1.535, 1.133, 19.393], [10.168, 8.021, 18.546], [3.172, 10.208, 19.064], [10.332, 3.742, 20.582], [3.254, 7.979, 24.232], [5.003, 1.583, 24.657], [1.446, 10.367, 20.987], [5.061, 10.347, 20.94], [10.253, 1.256, 22.845], [8.593, 2.62, 20.54], [4.751, 8.84, 12.083], [5.004, 6.833, 24.657], [5.006, 6.341, 19.269], [6.753, 9.228, 22.649], [10.253, 3.98, 22.651], [5.027, 2.6, 20.801], [6.788, 8.94, 20.507], [8.68, 1.713, 18.631], [6.755, 7.978, 24.232], [1.39, 7.862, 20.55], [10.313, 5.164, 19.096], [4.999, 4.024, 24.606], [8.5, 4.025, 24.607], [1.615, 5.14, 20.922], [6.754, 1.256, 22.845], [5.318, 8.489, 16.203], [8.506, 6.832, 24.657], [5.004, 0.142, 23.132], [8.552, 7.769, 20.599], [8.901, 5.957, 17.264], [3.253, 3.979, 22.647], [3.284, 3.675, 20.545], [6.79, 3.635, 20.524], [1.502, 0.143, 23.13], [3.269, 4.948, 18.855], [5.003, 5.393, 23.133], [5.003, 9.273, 24.605], [8.502, 0.144, 23.132], [6.753, 3.978, 22.649], [6.68, 7.474, 18.936], [3.208, 8.876, 20.544], [1.502, 9.274, 24.603], [4.225, 3.11, 16.607], [8.492, 5.098, 20.961], [3.254, 9.228, 22.648], [10.254, 2.729, 24.233], [1.595, 6.332, 19.174], [1.503, 5.393, 23.133], [1.502, 6.833, 24.657], [6.635, 10.052, 18.77], [4.941, 0.502, 17.296], [6.396, 0.6, 15.32], [2.619, 4.399, 14.78], [8.537, 0.337, 17.062], [2.907, 4.561, 16.648], [8.886, 3.156, 17.271], [8.017, 8.534, 16.568], [3.348, 0.457, 15.318], [1.112, 10.193, 17.17], [9.991, 4.904, 15.207], [4.342, 6.055, 16.614], [1.415, 3.429, 16.97], [6.69, 9.872, 16.792], [4.643, 6.985, 12.113], [0.07, 2.466, 18.98], [3.213, 9.375, 16.888], [6.683, 4.998, 19.046], [4.7, 1.596, 15.511], [3.295, 7.562, 18.828], [8.695, 6.728, 15.242], [6.697, 2.193, 18.946], [1.462, 5.901, 17.169], [2.36, 8.235, 15.327], [9.93, 9.407, 17.249], [4.458, 6.951, 14.026], [10.204, 4.462, 16.941]]}, "structure_after_r2SCAN": {"cell_angstrom": [10.5, 10.5, 30.0], "elements": "O O Si O O O O O O O Si O O O Si Si O O Si Si O O Si Si O O Si O Si Si O Si Si Si Si Si O Si Si O Si O Si O O O O O Si O O O O O O Si O O O O O O O Si O O Si O O O O O Hf O O Hf O O O O O Hf Hf Hf O Hf O O O O Hf O O O Hf O O Hf Hf O O O O O O O Hf O O O Hf Hf Hf O O O O O O O O Hf O O O Hf Hf Hf O Hf O Hf O O Hf O O O O Hf Hf Hf O O O O O O Ta O O O O O O O Ta Ta O Dy O Ta O Dy O O O Ta O Ta", "tags": "01011101001011010000100101111100011100000000010100001111011111011111100021121221221111222221221111221121121221112112212122112112122221121122122111111111111111111111111111", "positions_angstrom": [[8.918, 8.432, 8.521], [3.061, 0.33, 12.289], [9.775, 1.052, 7.288], [7.693, 9.813, 10.34], [9.911, 8.256, 10.986], [5.513, 0.56, 11.172], [4.837, 8.443, 8.119], [0.737, 7.406, 13.19], [6.283, 1.078, 8.735], [0.777, 1.049, 6.7], [7.683, 6.013, 11.682], [5.702, 6.305, 5.691], [0.619, 0.54, 11.366], [4.955, 6.764, 10.143], [7.134, 6.383, 6.563], [1.512, 0.566, 12.741], [3.78, 4.45, 5.436], [2.109, 9.531, 5.575], [1.842, 8.138, 6.417], [5.511, 2.351, 8.089], [10.047, 8.393, 15.335], [2.535, 3.349, 7.39], [4.111, 5.93, 6.087], [8.624, 3.322, 10.52], [6.579, 3.515, 7.867], [0.901, 9.923, 13.678], [0.383, 1.547, 10.132], [6.41, 6.159, 15.286], [0.919, 8.474, 14.398], [8.556, 8.441, 10.073], [4.159, 5.885, 7.71], [8.142, 3.76, 7.589], [2.794, 3.078, 8.959], [2.567, 3.186, 13.539], [1.961, 5.079, 11.12], [10.309, 7.012, 11.969], [8.94, 2.442, 6.988], [2.239, 0.499, 6.273], [9.228, 8.556, 6.931], [8.087, 7.658, 6.161], [5.133, 6.892, 8.554], [8.111, 5.044, 6.564], [3.501, 2.99, 6.125], [4.367, 2.756, 9.158], [4.866, 2.257, 6.615], [10.15, 2.85, 10.777], [2.849, 6.98, 5.768], [2.882, 6.319, 11.606], [3.508, 9.333, 8.449], [3.264, 0.193, 7.555], [6.653, 6.576, 8.105], [2.259, 8.384, 7.986], [7.736, 7.083, 10.468], [0.454, 5.735, 11.189], [2.356, 3.872, 12.102], [4.189, 10.158, 11.382], [0.204, 7.961, 6.473], [2.325, 4.481, 9.668], [7.69, 2.001, 10.674], [8.049, 4.462, 11.493], [6.264, 6.093, 12.399], [4.045, 2.54, 13.813], [8.663, 4.085, 9.1], [6.83, 0.702, 10.231], [3.491, 9.746, 9.986], [8.87, 6.566, 12.7], [4.958, 6.747, 15.494], [1.84, 1.916, 9.531], [1.46, 1.989, 13.518], [9.102, 10.183, 6.678], [2.8, 1.732, 5.343], [9.939, 0.973, 8.907], [9.889, 7.687, 24.077], [4.562, 4.882, 20.77], [1.203, 2.301, 20.759], [6.389, 2.439, 24.079], [2.907, 1.97, 18.911], [1.142, 3.732, 24.451], [2.889, 0.964, 22.69], [4.62, 7.543, 20.568], [9.887, 8.938, 22.493], [2.889, 2.438, 24.077], [4.66, 0.865, 19.204], [9.761, 8.86, 20.385], [9.663, -0.164, 18.936], [7.956, 5.986, 19.021], [8.139, 1.293, 24.503], [2.889, 6.215, 22.691], [6.39, 6.214, 22.691], [8.137, 8.982, 24.451], [8.139, 5.102, 22.978], [8.047, 9.974, 20.898], [9.89, 6.216, 22.687], [1.138, 1.291, 24.501], [1.192, 0.9, 19.222], [9.954, 7.876, 18.364], [2.878, 9.993, 18.943], [9.997, 3.499, 20.429], [2.889, 7.688, 24.078], [4.639, 1.292, 24.503], [1.088, 10.11, 20.809], [4.72, 10.076, 20.799], [9.888, 0.965, 22.691], [8.263, 2.388, 20.379], [4.698, 8.797, 12.112], [4.64, 6.542, 24.503], [4.645, 6.102, 19.081], [6.388, 8.937, 22.495], [9.888, 3.689, 22.497], [4.673, 2.337, 20.67], [6.44, 8.672, 20.353], [8.348, 1.542, 18.471], [6.39, 7.687, 24.078], [1.028, 7.605, 20.452], [9.953, 4.946, 18.968], [4.635, 3.732, 24.452], [8.136, 3.734, 24.453], [1.261, 4.88, 20.774], [6.389, 0.965, 22.691], [5.06, 8.327, 16.129], [8.141, 6.541, 24.503], [4.639, -0.149, 22.978], [8.228, 7.514, 20.377], [8.645, 5.804, 17.128], [2.889, 3.688, 22.493], [2.93, 3.425, 20.394], [6.432, 3.395, 20.371], [1.138, -0.148, 22.976], [2.892, 4.714, 18.706], [4.639, 5.102, 22.979], [4.638, 8.982, 24.451], [8.137, -0.147, 22.978], [6.389, 3.687, 22.495], [6.32, 7.227, 18.767], [2.861, 8.621, 20.398], [1.137, 8.982, 24.449], [3.935, 2.97, 16.505], [8.114, 4.843, 20.807], [2.889, 8.936, 22.494], [9.889, 2.438, 24.079], [1.218, 6.123, 19.054], [1.138, 5.102, 22.979], [1.138, 6.542, 24.503], [6.309, 9.819, 18.631], [4.679, 0.368, 17.16], [6.108, 0.427, 15.178], [2.399, 4.343, 14.671], [8.229, 0.185, 16.9], [2.593, 4.383, 16.564], [8.527, 3.002, 17.127], [7.781, 8.386, 16.425], [3.082, 0.365, 15.193], [0.837, 10.115, 17.067], [9.663, 4.706, 15.058], [4.081, 5.907, 16.615], [1.107, 3.226, 16.75], [6.42, 9.715, 16.661], [4.574, 6.942, 12.104], [-0.243, 2.276, 18.786], [2.963, 9.3, 16.782], [6.324, 4.742, 18.872], [4.454, 1.479, 15.394], [2.915, 7.334, 18.713], [8.433, 6.584, 15.131], [6.36, 1.968, 18.818], [1.106, 5.692, 17.038], [2.16, 8.094, 15.273], [9.66, 9.266, 17.105], [4.284, 6.81, 13.991], [9.897, 4.263, 16.787]]}, "notes_on_the_results": {"known_limit": "Where our DFT code holds a lanthanide's 4f shell in the core, it uses pslibrary's PAW files with an added f projector. That projector was set by agreement with VASP, so a repeat in VASP isn't wholly independent. "}, "run_times": ["melt and quench of 2 cells with the learned potential PET-MAD, 64 runs (170 atoms): 2,599 to 6,915 s each on 4 vCPUs (AMD EPYC, Intel Xeon).", "r²SCAN relaxation in our DFT code, 128 runs (170 atoms): 125 to 1,267 s each on 16 vCPUs (AMD EPYC, Intel Xeon).", "HSE06 single point in our DFT code, 4 runs (170 atoms): 543 to 1,200 s each on 16 vCPUs (AMD EPYC, Intel Xeon)."]}